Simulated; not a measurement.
{"formula": "Y3Al5O12", "space_group": "Ia-3d", "property": "point defect", "of": {"defect": "La on Y's site"}, "method": {"name": "HSE06 supercell at one k-point, with the atoms relaxed from where r²SCAN left them after a search in PBEsol, and corrected for its size", "program": "VASP 6.6.1, with our DFT code for the band gap and the permittivities, and pydefect 0.10.1 for the correction", "known_error": "This sort of defect wasn't checked systematically, but donors' levels deeper than 0.1 eV were 0.3 eV from measured ones on average, and anion vacancies' 0.5 eV; those tests had no relaxation in the hybrid. This method failed a later check on impurities of many sorts, though it would have passed without the cases in Ge. It missed 11 of 52 measured levels, and we allowed at most a fifth. With each missed one put at a band edge, it was off by 17% of the gap on average, and a guess of mid-gap by 24%. That leaves out 54 more, which it hadn't settled or hadn't been run for. Of the 33 in hosts other than Ge it missed 2, and was off by 9%, against that guess's 24%."}, "notes": ["An electron that might trap itself beside it wasn't sought.", "The remaining notes are on the crystal's structure and ground state.", "The gap in r²SCAN is typically 20 to 30% too narrow, by our tests."], "caution": "Some of these results are doubtful; see the notes after them.", "structure": {"cell": {"a": 12.01}, "sites": [["Y", "24c", 0.125, 0, 0.25], ["Al", "16a", 0, 0, 0], ["Al", "24d", 0.375, 0, 0.25], ["O", "96h", 0.0307, 0.0504, 0.6489]], "relaxed_in": "r²SCAN", "starting_structure": "a measured one from the Crystallography Open Database"}, "values": {"stable_charges": null, "transition_levels": null}, "ground_state": {"method": "r²SCAN", "program": "our DFT code", "energy_above_hull_meV_per_atom": 0, "magnetic_order": "none"}, "notes_on_the_results": {"notes": ["Charges from +2 to −2 were calculated, in a supercell of 80 atoms whose images lie 10.4 Å apart. There, at one mean-value k-point, away from Γ, VASP relaxed 22 defect structures with PBEsol, and then, with r²SCAN, the best at each charge that the defect held. A relaxation stops, often at its first step in the second functional, once it is predicted to gain under 4 meV more in the first or 8 meV in the second, and that gain is counted. One that runs out of steps may have up to 50 meV left. The size correction (after Kumagai and Oba) uses a static permittivity of 11.1.", "VASP then relaxed the perfect cell and six of the defect's structures in HSE06, on the same lattice. The perfect cell's atoms moved by up to 0.01 Å, which gained 0.02 eV, and the defect's structures were given the same moves beforehand. The valence-band top is the perfect cell's highest level, moved by r²SCAN's step from its k-point to the true top. The gap of 6.31 eV is HSE06's by our DFT code on r²SCAN's structure, plus the 0.05 eV by which relaxing widened it at the cell's k-point.", "With r²SCAN, VASP also ran the states that are stable or nearly so in a larger supercell, of 160 atoms whose images lie 12.0 Å apart, but at a charge of −1, a carrier that was held in the first cell didn't stay localised there. So they all keep the first cell's energies, of which that state's is less sure than usual.", "Its levels in HSE06 aren't settled, since the study in r²SCAN, with self-interaction taken out, traps a hole on it, and the hybrid binds it less than that study does, and by under 0.6 eV if at all, starting from a structure from that study.", "Counting from the valence-band top, the study from r²SCAN's energies, in HSE06's gap of 6.26 eV on r²SCAN's structure, has (+1/0) at 0.81 eV; (0/−1) at 6.17 eV. That study's energy at a charge of +1 isn't plain r²SCAN's, whose self-interaction tends to spread a carrier. The trapped hole's energy is taken from its orbital, as calculated in the same structure without that carrier. Not all of that study's levels are settled.", "These further numbers aren't settled. By HSE06's own states, at +2, +1, 0, −1 and −2, (+2/+1) lies 0.13 eV above the valence-band top, (+1/0) lies 0.26 eV above the valence-band top and (0/−1) lies 0.09 eV below the conduction-band bottom.", "This defect has settled charges or levels only in r²SCAN, so no other functional confirms them.", "Across a series of dopants on Y's site in this crystal, r²SCAN, HSE06 and DD-RSH-CAM agree on the trend of the levels that all three give as values. Among 6 dopants, 28 pairs of those levels have the same charges and lie at least 5% of the gap apart in some functional, and all three put 28 of these pairs in the same order. That leaves out any level that one of them doesn't settle, on which they may agree less. On whether a dopant can turn positive, negative, both or neither anywhere in the gap, they agree for 5 of the 6 whose stable charges all three give."]}, "run_times": {"this_property": ["Our DFT code, r²SCAN single point (80 atoms, 3×3×3 k-mesh): 9 s on 16 vCPUs (AMD EPYC).", "Our DFT code, HSE06 single point with band energies (80 atoms, 2×2×2 k-mesh, bands at 1 k-point): 2.5 min on 32 vCPUs (AMD EPYC).", "Our DFT code, r²SCAN single point with band energies (80 atoms, 3×3×3 k-mesh, bands at 4 k-points): 14 s on 16 vCPUs (AMD EPYC).", "Our DFT code, r²SCAN DFPT Γ-point phonons, permittivity and Born charges with their ground state (80 atoms, 3×3×3 k-mesh, further k-points of its own for the field's response): 4.8 min on 16 vCPUs (AMD EPYC).", "pydefect, finite-size charge corrections, 35 runs: 1 to 4 s each on 4 vCPUs (AMD EPYC), summing to 79 s.", "Its runs, timed or not, include those on the perfect crystal, and the semilocal search for the defect's structures."]}}